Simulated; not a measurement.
{"material": "amorphous SiO₂/largely crystalline HfO₂ with an oxide layer of 75% Ag and 25% C", "family": "dipole layers between amorphous silica and largely crystalline hafnia", "design": {"dopant": "C", "codopant": "Ag", "share": 75}, "added_cations_1e14_per_cm2": {"Ag": 5.44, "C": 1.81}, "method": "Learned potentials made this structure. NEP89 quenched the two films, and PET-MAD relaxed them, and then, with every mass set to 25 u, melted the middle of the stack at 5000 K, held it at 3200 K for 4.5 ps, cooled it to 1400 K in 9 ps and then to 100 K, and relaxed it. r²SCAN at 500 eV (PAW, Γ point, dipole correction) then relaxed it for up to 12 steps, towards 0.12 eV/Å. Atoms tagged 0 stayed where the potentials put them, and those tagged 2 moved as one body. The undoped stacks' and crystalline oxides' values were calculated beforehand in the DFT code, with the same PAW files. A threshold shift is the vacuum step of a blank, which is the same stack with a layer of HfO₂, less this stack's. In trials with C alone, no chain of bonds joined the silica to the hafnia in 12 of 16 cells. The shift of such a cell is that of two separate faces with the oxide between them, and not of a bonded gate stack. About half of the carbon was free CO₂.", "check_against_measurements": "This method missed its check: for six elements, differences between mean shifts were 0.32 V off, where 0.25 was allowed and predicting no change gives 0.44. That supports a large change's direction, and not its size. The other quantities are unchecked. No measured shift was compared for Ag. No measured shift was compared for C.", "limits": "There is no silicon channel, gate metal or fixed charge, and the layer was put at the interface by hand. The potentials have no explicit long-range electrostatics. PET-MAD's energies favour large dipoles more than r²SCAN's do, so it probably exaggerates differences between layers. The slab's free faces can set its gap. The melt's height is fixed by an assumed volume for each oxide, which the added thickness mostly repeats.", "note": "This is one small glass. Its step scatters from glass to glass by 0.6 to 1.2 V, depending on the layer, so only the mean of many is a prediction. A state's shares are as the DFT code divides it among the atoms, and another division would give other shares.", "zero_of_the_shifts": "The blank only adds HfO₂ to HfO₂, which should shift nothing, yet its vacuum step lies 0.26 ± 0.05 V from that of the stack with no layer, for an unknown cause. So the zero of these shifts is unsure by about that much, and those from the blank were mostly more negative than the measured ones.", "threshold_shift_of_all_cells_V": {"mean": -0.906, "standard_error": 0.093, "cells": 125, "mean_from_the_stack_with_no_layer": -0.631}, "r2SCAN": {"vacuum_step_hafnia_less_silica_eV": -1.22, "slab_gap_eV": 2.642, "highest_filled_state_shares": {"Si": 0.0, "O": 0.44, "Hf": 0.03, "Ag": 0.53, "C": 0.0}, "lowest_empty_state_shares": {"Si": 0.01, "O": 0.4, "Hf": 0.09, "Ag": 0.48, "C": 0.02}, "threshold_shift_V": -0.308, "largest_force_left_eV_per_angstrom": 0.217, "dopants": {"Ag": {"effective_coordination_number": 3.34, "oxygen_bond_angstrom": 2.305, "share_of_its_oxygens_on_Si": 0.25, "share_of_its_oxygens_on_Hf": 0.62}, "C": {"effective_coordination_number": 2.0, "oxygen_bond_angstrom": 1.162, "share_of_its_oxygens_on_Si": 0.0, "share_of_its_oxygens_on_Hf": 0.0}}, "Si_O_Si_bridges": 46, "oxygens_on_one_Si": 4, "O_O_bonds": 0}, "structure_from_the_learned_potentials": {"cell_angstrom": [10.5, 10.5, 29.0], "elements": "Si O O O O O O O O O Si O Si O O Si Si Si O O O O Si O O O O O Si O O Si O O O Si Si O O O O O O O O Si O Si O O Si Si Si O Si Si Si Si O O Si O O Si O O O Si O O Si O O O Hf Hf Hf O O Hf Hf O O O O Hf O O O Hf O O Hf O O O Hf O O Hf Hf Hf O Hf O O O O Hf O Hf O O O Hf Hf O O O O Hf O Hf O Hf O O O O Hf O O O O O O O Hf O O O O Hf Hf O Ag Ag O Ag C O C O O Ag Ag O Ag O", "tags": "101111111000101100001001001001001111110001001000101111111000110011000111211211111111222211121212121221211221222221112122212122121222112111211222111111111111111", "positions_angstrom": [[7.312, 5.384, 13.667], [1.604, 3.578, 8.573], [8.939, 1.623, 9.612], [2.707, 3.117, 10.901], [7.904, 5.411, 12.122], [8.125, 9.627, 9.701], [9.968, 1.191, 12.008], [5.314, 5.077, 10.676], [5.596, 9.547, 10.547], [5.848, 6.997, 8.935], [1.526, 3.075, 7.039], [8.261, 9.441, 5.308], [10.28, 1.648, 10.482], [1.726, 1.472, 6.974], [9.859, 6.938, 11.72], [0.356, 8.186, 11.704], [8.939, 3.014, 5.954], [4.393, 4.19, 6.981], [9.164, 0.213, 7.431], [5.529, 4.785, 5.923], [4.417, 1.32, 10.281], [5.599, 0.946, 6.137], [9.341, 0.075, 5.814], [10.193, 9.252, 12.733], [7.541, 5.536, 7.493], [2.897, 3.779, 6.376], [4.803, 3.092, 12.303], [0.413, 10.182, 5.552], [8.28, 0.438, 8.752], [1.799, 7.562, 12.117], [4.138, 5.215, 8.214], [7.196, 8.347, 5.94], [0.13, 3.211, 10.683], [7.33, 7.877, 11.541], [0.912, 0.775, 9.736], [9.169, 0.017, 12.828], [1.478, 9.77, 9.404], [5.705, 5.271, 13.408], [1.435, 9.415, 7.792], [3.192, 10.084, 5.904], [8.231, 4.339, 5.251], [8.93, 0.53, 14.309], [5.116, 2.912, 7.677], [6.744, 0.899, 8.467], [8.395, 6.526, 9.637], [7.1, 5.345, 5.933], [7.702, 2.66, 6.978], [7.386, 6.855, 8.436], [2.944, 9.656, 10.049], [7.171, 6.848, 5.253], [1.523, 3.854, 10.148], [4.714, 6.016, 9.494], [3.739, 2.052, 11.589], [7.993, 4.11, 14.338], [4.406, 10.301, 9.744], [8.358, 6.669, 11.239], [7.128, 9.372, 10.976], [1.708, 10.411, 6.535], [7.702, 8.119, 7.47], [9.097, 1.572, 5.163], [4.814, 4.696, 12.192], [3.383, 5.475, 12.409], [4.488, 10.1, 8.133], [6.295, 1.896, 7.275], [0.491, 8.77, 10.2], [3.107, 1.058, 12.631], [5.653, 8.899, 5.958], [4.717, 10.113, 6.524], [10.487, 3.394, 6.465], [1.487, 5.413, 10.548], [2.549, 6.358, 11.333], [3.551, 6.908, 10.182], [4.735, 5.934, 23.837], [1.081, 6.024, 20.192], [2.242, 4.17, 19.699], [6.174, 9.437, 22.31], [8.047, 7.725, 16.169], [6.945, 9.421, 15.856], [1.3, 7.638, 18.061], [5.4, 9.58, 17.761], [2.649, 7.494, 19.61], [3.344, 2.668, 19.062], [6.926, 0.633, 17.803], [3.455, 5.675, 19.335], [2.293, 5.936, 23.786], [0.924, 2.436, 22.305], [9.986, 9.436, 23.837], [5.059, 0.687, 22.019], [1.303, 0.671, 18.094], [2.647, 0.854, 19.663], [9.493, 9.307, 16.669], [10.308, 7.686, 22.022], [0.159, 9.411, 18.456], [5.06, 7.685, 22.024], [1.558, 5.268, 15.366], [10.309, 4.187, 22.021], [8.334, 0.362, 16.181], [2.293, 2.436, 23.778], [4.346, 0.078, 19.181], [8.84, 4.185, 23.414], [6.177, 2.436, 22.315], [7.166, 4.168, 19.617], [9.986, 5.936, 23.837], [7.552, 7.5, 19.71], [6.848, 7.707, 17.8], [5.059, 4.185, 22.023], [2.335, 0.684, 21.823], [0.679, 4.177, 18.297], [0.925, 5.937, 22.311], [2.294, 9.44, 23.784], [3.587, 4.184, 23.411], [7.544, 2.439, 23.793], [7.587, 4.182, 21.83], [4.993, 8.401, 13.285], [10.334, 2.235, 18.464], [10.308, 6.096, 18.448], [7.587, 0.691, 21.83], [1.076, 2.366, 20.224], [7.586, 7.686, 21.829], [4.734, 9.435, 23.834], [3.587, 0.684, 23.409], [9.448, 7.988, 19.227], [6.174, 5.935, 22.313], [9.431, 0.342, 19.168], [3.588, 7.684, 23.412], [7.544, 9.439, 23.784], [6.739, 9.415, 20.023], [2.337, 4.188, 21.825], [1.51, 9.407, 20.074], [8.839, 7.685, 23.413], [9.988, 2.434, 23.834], [10.308, 0.685, 22.019], [6.288, 5.976, 20.236], [8.649, 2.729, 19.412], [4.735, 2.433, 23.837], [6.272, 2.388, 20.237], [6.268, 4.104, 17.887], [7.541, 0.872, 19.709], [7.544, 5.937, 23.786], [9.406, 1.983, 16.749], [4.104, 8.099, 18.374], [2.337, 7.686, 21.828], [0.924, 9.436, 22.309], [8.84, 0.685, 23.413], [9.478, 6.433, 16.709], [9.368, 3.191, 12.996], [2.554, 9.169, 16.454], [4.581, 7.396, 15.332], [4.973, 2.253, 17.482], [4.814, 7.886, 14.299], [8.619, 5.608, 19.347], [1.494, 6.406, 15.193], [1.438, 7.556, 15.026], [7.523, 6.745, 14.537], [7.874, 3.828, 16.466], [5.03, 5.942, 17.658], [7.704, 10.333, 12.147], [3.784, 0.626, 14.509], [4.341, 10.499, 16.402]]}, "structure_after_r2SCAN": {"cell_angstrom": [10.5, 10.5, 29.0], "elements": "Si O O O O O O O O O Si O Si O O Si Si Si O O O O Si O O O O O Si O O Si O O O Si Si O O O O O O O O Si O Si O O Si Si Si O Si Si Si Si O O Si O O Si O O O Si O O Si O O O Hf Hf Hf O O Hf Hf O O O O Hf O O O Hf O O Hf O O O Hf O O Hf Hf Hf O Hf O O O O Hf O Hf O O O Hf Hf O O O O Hf O Hf O Hf O O O O Hf O O O O O O O Hf O O O O Hf Hf O Ag Ag O Ag C O C O O Ag Ag O Ag O", "tags": "101111111000101100001001001001001111110001001000101111111000110011000111211211111111222211121212121221211221222221112122212122121222112111211222111111111111111", "positions_angstrom": [[7.412, 5.21, 13.563], [1.604, 3.578, 8.573], [8.929, 1.612, 9.628], [2.708, 3.045, 10.909], [7.991, 5.288, 12.035], [8.124, 9.611, 9.688], [9.93, 1.173, 12.044], [5.324, 5.043, 10.646], [5.598, 9.485, 10.538], [5.848, 6.997, 8.935], [1.526, 3.075, 7.039], [8.261, 9.441, 5.308], [10.256, 1.639, 10.522], [1.726, 1.472, 6.974], [9.887, 6.892, 11.718], [0.376, 8.144, 11.681], [8.939, 3.014, 5.954], [4.393, 4.19, 6.981], [9.164, 0.213, 7.431], [5.529, 4.785, 5.923], [4.443, 1.271, 10.319], [5.599, 0.946, 6.137], [9.341, 0.075, 5.814], [10.214, 9.217, 12.698], [7.541, 5.536, 7.493], [2.897, 3.779, 6.376], [4.816, 3.069, 12.3], [0.413, 10.182, 5.552], [8.28, 0.438, 8.752], [1.822, 7.539, 12.11], [4.138, 5.215, 8.214], [7.196, 8.347, 5.94], [0.144, 3.187, 10.697], [7.356, 7.808, 11.512], [0.878, 0.738, 9.778], [9.158, -0.046, 12.821], [1.467, 9.753, 9.408], [5.795, 5.236, 13.344], [1.435, 9.415, 7.792], [3.192, 10.084, 5.904], [8.231, 4.339, 5.251], [8.929, 0.391, 14.328], [5.116, 2.912, 7.677], [6.744, 0.899, 8.467], [8.431, 6.517, 9.604], [7.1, 5.345, 5.933], [7.702, 2.66, 6.978], [7.386, 6.855, 8.436], [2.938, 9.643, 10.048], [7.171, 6.848, 5.253], [1.536, 3.81, 10.16], [4.72, 6.008, 9.489], [3.757, 2.011, 11.617], [7.912, 3.836, 14.226], [4.411, 10.263, 9.752], [8.396, 6.604, 11.211], [7.136, 9.311, 10.96], [1.708, 10.411, 6.535], [7.702, 8.119, 7.47], [9.097, 1.572, 5.163], [4.849, 4.668, 12.167], [3.434, 5.469, 12.416], [4.488, 10.1, 8.133], [6.295, 1.896, 7.275], [0.501, 8.706, 10.17], [3.148, 1.04, 12.698], [5.653, 8.899, 5.958], [4.717, 10.113, 6.524], [10.487, 3.394, 6.465], [1.534, 5.368, 10.568], [2.582, 6.335, 11.338], [3.568, 6.9, 10.186], [4.994, 5.51, 23.833], [1.295, 5.622, 20.169], [2.455, 3.759, 19.68], [6.433, 9.014, 22.306], [8.275, 7.37, 16.178], [7.112, 9.039, 15.891], [1.518, 7.243, 18.027], [5.58, 9.151, 17.665], [2.868, 7.082, 19.59], [3.542, 2.265, 19.016], [7.086, 0.246, 17.808], [3.679, 5.263, 19.356], [2.552, 5.512, 23.782], [1.182, 2.013, 22.301], [10.244, 9.012, 23.833], [5.318, 0.263, 22.015], [1.508, 0.258, 18.092], [2.865, 0.445, 19.636], [9.682, 8.952, 16.646], [10.567, 7.263, 22.018], [0.371, 9.01, 18.444], [5.319, 7.261, 22.02], [1.044, 4.673, 14.631], [10.568, 3.763, 22.017], [8.493, 0.026, 16.228], [2.552, 2.013, 23.774], [4.545, -0.313, 19.08], [9.098, 3.761, 23.41], [6.435, 2.012, 22.311], [7.379, 3.736, 19.624], [10.244, 5.512, 23.833], [7.766, 7.086, 19.699], [7.059, 7.296, 17.795], [5.318, 3.761, 22.019], [2.594, 0.26, 21.819], [0.883, 3.773, 18.28], [1.183, 5.513, 22.307], [2.552, 9.016, 23.78], [3.846, 3.76, 23.407], [7.803, 2.015, 23.789], [7.846, 3.758, 21.826], [5.064, 8.175, 13.291], [10.54, 1.832, 18.457], [10.514, 5.691, 18.426], [7.846, 0.268, 21.826], [1.307, 1.958, 20.221], [7.845, 7.262, 21.825], [4.993, 9.011, 23.83], [3.846, 0.26, 23.405], [9.667, 7.571, 19.222], [6.432, 5.511, 22.309], [9.629, -0.081, 19.158], [3.847, 7.261, 23.408], [7.803, 9.016, 23.78], [6.95, 8.991, 20.049], [2.596, 3.764, 21.82], [1.733, 8.987, 20.058], [9.097, 7.262, 23.409], [10.246, 2.011, 23.83], [10.567, 0.262, 22.015], [6.524, 5.555, 20.236], [8.857, 2.312, 19.404], [4.993, 2.01, 23.833], [6.501, 1.961, 20.252], [6.364, 3.591, 17.96], [7.738, 0.444, 19.704], [7.803, 5.513, 23.782], [9.636, 1.577, 16.755], [4.316, 7.679, 18.346], [2.595, 7.262, 21.824], [1.183, 9.012, 22.305], [9.098, 0.262, 23.409], [9.703, 6.065, 16.686], [9.853, 2.938, 13.645], [2.678, 8.604, 16.366], [4.626, 7.037, 15.267], [5.014, 1.789, 17.241], [4.869, 7.589, 14.263], [8.815, 5.182, 19.282], [1.158, 5.821, 14.766], [1.304, 6.97, 14.882], [7.784, 6.503, 14.472], [7.156, 3.649, 16.11], [5.23, 5.538, 17.586], [7.696, 10.257, 12.149], [3.842, 0.35, 14.503], [4.448, 9.992, 16.305]]}, "run_times": ["melt and quench of 2 cells with the learned potential PET-MAD, 64 runs (159 atoms): 2,135 to 7,452 s each on 4 vCPUs (AMD EPYC, Intel Xeon).", "r²SCAN relaxation, 126 runs (159 atoms): 114 to 886 s each on 16 vCPUs (AMD EPYC, Intel Xeon).", "HSE06 single point, 4 runs (159 atoms): 567 to 666 s each on 16 vCPUs (AMD EPYC, Intel Xeon)."]}